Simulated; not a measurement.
{"formula": "Hf2TiC3", "space_group": "Pnma", "property": "plasma frequency and Fermi velocity", "method": {"name": "r²SCAN", "program": "The DFT code and BoltzTraP2 26.3.1", "known_error": "In our tests on 28 metals, its plasma frequencies missed the measured ones by 13% in the median and were mostly too high, most of all in the magnets Fe and FeSn, at 1.7 and 2.6 times the measured."}, "notes": ["BoltzTraP2 interpolated the bands from 5950 irreducible k-points. The sums over the Fermi surface are at 300 K, without spin–orbit coupling. The plasma frequency is Drude's, unscreened. All electrons are taken to have one mean free path λ, which isn't calculated. Correlations that make electrons heavier are left out."], "structure": {"cell": {"a": 6.429, "b": 4.558, "c": 9.643}, "sites": [["Hf", "4c", 0.1248, 0.25, 0.2499], ["Hf", "4c", 0.1273, 0.25, 0.5836], ["Ti", "4c", 0.1223, 0.25, 0.9182], ["C", "4c", 0.37, 0.25, 0.0808], ["C", "4c", 0.3761, 0.25, 0.7499], ["C", "4c", 0.3809, 0.25, 0.4198]], "relaxed_in": "r²SCAN", "starting_structure": "a calculated one from the Alexandria database"}, "values": {"plasma_frequency_eV": 3.29, "rms_fermi_velocity_1e5_m_per_s": 6.26, "resistivity_times_mean_free_path_1e-16_ohm_m2": 30.4, "lowest_plasma_frequency_eV": 3.15, "highest_plasma_frequency_eV": 3.39, "resistivity_times_mean_free_path_along_best_axis_1e-16_ohm_m2": 29.1, "resistivity_times_mean_free_path_along_worst_axis_1e-16_ohm_m2": 32.7}, "ground_state": {"method": "r²SCAN", "program": "dft", "energy_above_hull_meV_per_atom": 51, "magnetic_order": "none"}, "notes_on_the_results": {"notes": ["The plasma frequency is 3.39 eV along a, 3.31 along c and 3.15 along b, with a root mean square of 3.29. On their own k-mesh, these sums have 0.12 states per eV and atom at the Fermi level.", "The resistivity times λ is 29.1 × 10⁻¹⁶ Ω m² along a, 29.5 along c and 32.7 along b, with a harmonic mean of 30.4."]}, "run_times": {"this_property": ["r²SCAN single point with band energies, 18 runs (24 atoms, 168 k-points): from 27 s (bands at 60 k-points) to 3.0 min (bands at 992 k-points) on 16 vCPUs, summing to 26 min.", "BoltzTraP2, band interpolation and Boltzmann transport, 5 runs (24 atoms): from 4 s (9 bands, 132 irreducible k-points) to 29 s (10 bands, 2,300 irreducible k-points) on 4 vCPUs (AMD EPYC), summing to 51 s.", "BoltzTraP2, band interpolation and Boltzmann transport (24 atoms, 10 bands, 5,950 irreducible k-points): 97 s on 32 vCPUs (AMD EPYC).", "Together these used 7.8 vCPU-hours."]}}